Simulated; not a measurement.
{"what": "the O 1s and C 1s XPS lines at a defect", "defect": "interstitial H", "place": "0.9 Å into the amorphous SiO₂ from interface 1, 4H-SiC(1-100) under SiO₂", "stack": "SiO₂ on 4H-SiC(1-100)", "series": ["XPS lines: interstitial H in a stack of SiO₂ on 4H-SiC(1-100), by its depth at interface 1, 4H-SiC(1-100) under SiO₂"], "model": "The clean cell has 265 atoms and is 12.3 × 10.1 Å in the plane. It repeats 13 Å of 4H-SiC and 12 Å of amorphous SiO₂, with no vacuum. In the plane the 4H-SiC has r²SCAN's lattice constant (a = 3.078 Å). The film is one small, fully bonded network of about 2.2 g/cm³, which stands in for the glass. Interface 1 has seven Si–O, four C–Si and three C–O bonds to the film. Interface 2 has seven Si–O, five C–Si and two C–O bonds to the film. The cell is one of 48 networks that were annealed by switching bonds under a model of springs, with four H atoms on chosen sorts of site. The learned potential PET-MAD relaxed the lowest, and r²SCAN chose among eight for a low energy, a clean gap, a small field in the channel and a usual density. The cell was aged until 47 anneals and pushes with PET-MAD proposed nothing that r²SCAN put 0.01 eV lower. r²SCAN then relaxed its atoms and its period. A real interface has many local structures, and this is only one.", "method": "XPS binding energies by ΔSCF in VASP 6.6.1, with plane waves to 420 eV and PAW potentials, in the screened hybrid HSE06, the meta-GGA r²SCAN and the GGA PBEsol, each self-consistent. A binding energy is the total energy with one core electron taken from one atom, less the ground state's, with the atoms held. The valence electrons relax about the hole. The hole is spherical and has no spin, and the other core electrons are frozen, so there are no multiplets, spin–orbit splittings, satellites or widths. The structures were relaxed beforehand in our DFT code's HSE06. The runs have the one k-point (¼, ¼, ¼). The electron leaves the cell, and the hole's periodic images are removed by this study's own solution of Komsa and Pasquarello's model, with the layers' calculated optical permittivities. That leaves a lone hole at its nearest interface, with the thick layer on each side going on for ever, and with any layer of under 8.5 Å between them as it is. No layer has free carriers. The defect has the lowest form that a search found near its site, from starts that were built by rule or proposed by learned potentials. It's named as it was built, and its bonds show what it became. Only a few of the added and near atoms have a hole. Most near ones were picked for a bond to an added atom or for the largest change of their potential in our DFT code, so they aren't typical. Each charge has the spin that a search for lower electronic states found in our DFT code, and keeps it with the hole. Of the charges that stayed at the defect, those given are up to three that HSE06 has lowest as the Fermi level crosses the gap of 4H-SiC, with the one at its top, and the neutral one of a bare O vacancy. None under −4 was tried, and those over +4 only for some impurities and added protons. The defect's own images are removed by that model too, with static permittivities, and its cell is lined up with the clean stack at the far atoms. The PAW files are C, H, O and Si_GW. VASP's warning from BRMIX comes once, as a charged cell's run starts from neutral atoms' densities, and is harmless there. Where mixing didn't settle, a run went on by direct minimisation, and any error from FEXCP is that first try's.", "known_errors": "Against measurements, this study's HSE06 values (r²SCAN's at metals) were off on average by 0.32 eV (28.4%) in 55 shifts of atoms at interfaces or defects (with the right sign in 50 of the 51 of 0.3 eV or more), 0.33 eV (12.1%) in 16 shifts between layers (with the right sign in 16 of the 16 of 0.3 eV or more) and 0.42 eV (42% of a typical shift of 1 eV) in 38 lines counted from another element's or from a metal's Fermi level. Our marks are 25% with nine right signs in ten for each of the first two groups, and 0.5 eV for the third. By those, the first misses. Without GeO₂'s values, whose miss led us to change Ge's PAW file, the first group was 0.29 eV (26.6%) off, and the first misses. 49 more measured values have no calculated one. A measured peak's assignment to a bonding is itself often inferred, and some were measured on another shell, as Ga's and Ge's 3d. Of the shifts in the first two groups, O's 12 were 0.50 eV (32.1%) off. As a test of the frozen core, HSE06's shifts between gas molecules were set against all-electron ΔSCF in PySCF: O 1s was, on average over 15 shifts, 0.02 eV (1%) off; C 1s was, on average over 6 shifts, 0.09 eV (2%) off, mostly too large. In r²SCAN, a cell of twice the area moved six shifts in three clean stacks by up to 0.04 eV (4% of a shift of 1 eV), and a 4 × 4 mesh of k-points by up to 0.01. A shift between two layers includes this model's interface dipole. Its error can only be judged from the band offsets, which have the functional's own error too. Over this study's defects the size checks average 0.02, 0.03 and 0.07 eV at charges 0, ±1 and ±2 (about 9, 3 and 6% of the initial-state changes), though far-reaching forms have none. At ±3 and ±4, where few have one, the correction for the defect's images averages 0.4 eV (25%). No higher charge has one, so those are the least sure. ", "notes": ["With the defect in charge −1, the H is no atom or hydride, but still a proton on an anion, and each electron beyond charge +1 lies on the stack's own atoms beside it; some of its carriers may lie in one of the stack's own traps, and not on the defect."], "conventions": "A shift is positive where the binding energy is higher, and counts from a layer's mean line in the clean stack: O 1s from that of the amorphous SiO₂ and C 1s from that of the 4H-SiC. A mean line is that of the layer's regular inner atoms, with their mean initial state and the mean screening of up to three of them. A shift's initial-state part is that of the core's Kohn–Sham level in the ground state, and its final-state part is the rest, which comes from how the hole is screened. Each binding energy is calculated as a difference from the same line in a gas, and put on an absolute scale by the measured O 1s at 539.9 eV in H₂O (as given in Huang, J. Chem. Theory Comput., 20, 7990, 2024) and C 1s at 290.91 eV in CH₄ (as given in Huang, J. Chem. Theory Comput., 20, 7990, 2024). A shift uses no measured value. The valence edge of 4H-SiC is its bulk's, at the layer's middle in the clean stack, in each functional's own bands, and a crystal's includes spin–orbit coupling. Its distance from this cell's last filled level is our DFT code's, with r²SCAN's for PBEsol. A measurement from the Fermi level is higher by that level's height over the edge. An IAO charge is an atom's charge in our DFT code's intrinsic atomic orbitals, in HSE06, without the hole. Atoms keep their numbers in the clean stack. A depth counts from the plane that divides two layers, which an interface's own atoms can lie on either side of. Both interfaces are 4H-SiC(1-100) under SiO₂. Added atoms follow the last. A change is an atom's binding energy with the defect, less its own in the clean stack. Places in Å count from the defect's centre, with z across the layers. A size check is what a cell of twice the area, relaxed again, would add to a line's initial-state part, going by the potential at that atom in our DFT code's HSE06. The values don't include it.", "mean_lines_of_the_clean_stack": [{"line": "C 1s", "layer": "4H-SiC", "inner_atoms": 40, "of_which_a_hole_counts_in_the_mean": 1, "shift_eV": "the zero", "C 1s binding energy from the valence edge of 4H-SiC, eV": {"HSE06": 281.51, "r²SCAN": 281.82, "PBEsol": 282.28}, "standard_deviation_of_their_initial_state_shifts_in_PBEsol_eV": 0.06, "slope_of_the_layer's_initial_state_shifts_along_z_in_PBEsol_eV_per_nm": 0.02, "part of the line that is screening by the other layers, in the continuum model, eV": 0.04}, {"line": "O 1s", "layer": "amorphous SiO₂", "inner_atoms": 36, "of_which_a_hole_counts_in_the_mean": 3, "shift_eV": "the zero", "O 1s binding energy from the valence edge of 4H-SiC, eV": {"HSE06": 530.67, "r²SCAN": 531.18, "PBEsol": 531.44}, "standard_deviation_of_their_initial_state_shifts_in_PBEsol_eV": 0.18, "slope_of_the_layer's_initial_state_shifts_along_z_in_PBEsol_eV_per_nm": 0.3, "part of the line that is screening by the other layers, in the continuum model, eV": -0.16}], "the_same_atoms_in_the_clean_stack": [{"atom": "O210", "place": "0.2 Å into the amorphous SiO₂ from interface 1", "bonds_angstrom": {"C150": 1.467, "Si192": 1.662}, "bond_angles_degrees": [114], "iao_charge": -0.65, "O 1s shift, eV": {"HSE06": -0.63, "r²SCAN": -0.66, "PBEsol": -0.6}, "parts_of_PBEsol's_shift_eV": {"initial_state": 0.46, "final_state": -1.06}}, {"atom": "C150", "place": "1.1 Å into the 4H-SiC from interface 1", "bonds_angstrom": {"O210": 1.467, "Si132": 1.869, "Si149": 1.881, "Si135": 1.9}, "iao_charge": -0.58, "C 1s shift, eV": {"HSE06": 1.49, "r²SCAN": 1.51, "PBEsol": 1.46}, "parts_of_PBEsol's_shift_eV": {"initial_state": 1.19, "final_state": 0.27}}], "with_the_defect": [{"charge": "+1", "net_spin_moment_mu_B": 0, "place": "0.5 Å into the amorphous SiO₂ from interface 1", "new_bonds_angstrom": {"O210–H266": 1.04}, "atoms_with_a_hole": [{"atom": "O210", "which": "bonded to the added H", "place": "0.3 Å into the amorphous SiO₂ from interface 1", "bonds_angstrom": {"H266": 1.036, "C150": 1.526, "Si192": 1.787}, "bond_angles_degrees": [111, 113, 115], "iao_charge": -0.52, "O 1s shift, eV": {"HSE06": 2.38, "r²SCAN": 2.3, "PBEsol": 2.18}, "parts_of_PBEsol's_shift_eV": {"initial_state": 3.15, "final_state": -0.97}, "change_eV": {"HSE06": 3.0, "r²SCAN": 2.96, "PBEsol": 2.78}, "parts_of_PBEsol's_change_eV": {"initial_state": 2.69, "final_state": 0.09}, "size_check_eV": -0.03}, {"atom": "C150", "which": "2.2 Å from the defect's centre", "place": "1.1 Å into the 4H-SiC from interface 1", "bonds_angstrom": {"O210": 1.526, "Si132": 1.885, "Si149": 1.906, "Si135": 1.922}, "iao_charge": -0.6, "C 1s shift, eV": {"HSE06": 2.72, "r²SCAN": 2.67, "PBEsol": 2.54}, "parts_of_PBEsol's_shift_eV": {"initial_state": 2.27, "final_state": 0.27}, "change_eV": {"HSE06": 1.23, "r²SCAN": 1.17, "PBEsol": 1.08}, "parts_of_PBEsol's_change_eV": {"initial_state": 1.09, "final_state": -0.01}, "size_check_eV": -0.03}], "near_atoms_angstrom": {"H266": [0.0, 0.0, 0.0], "O210": [-0.19, -0.99, -0.22], "O209": [0.06, 1.46, 0.05], "C150": [0.24, -1.39, -1.63], "Si192": [-1.86, -1.54, 0.11], "Si151": [0.29, 1.87, -1.6], "Si167": [-1.25, 2.12, 0.92], "O261": [-2.27, -0.83, 1.45], "O254": [-2.5, 1.52, 0.03], "Si132": [-1.25, -0.73, -2.58], "O231": [2.49, -0.88, 1.38], "C134": [-1.21, 1.17, -2.49], "Si135": [1.86, -0.71, -2.41], "C136": [1.83, 1.18, -2.43], "O203": [-1.22, 1.84, 2.5], "C144": [-2.68, -1.42, -1.56], "O225": [-1.53, -3.11, 0.45]}, "PBEsol's initial-state changes of the near atoms' lines, with no hole, eV": {"O210 1s": 2.69, "O209 1s": 1.53, "C150 1s": 1.09, "Si192 2p": 1.18, "Si151 2p": 0.74, "Si167 2p": 0.88, "O261 1s": 0.82, "O254 1s": 0.69, "Si132 2p": 0.68, "O231 1s": 0.52, "C134 1s": 0.57, "Si135 2p": 0.62, "C136 1s": 0.53, "O203 1s": 0.63, "C144 1s": 0.74, "O225 1s": 0.85}}, {"charge": "−1", "net_spin_moment_mu_B": 0, "place": "0.6 Å into the amorphous SiO₂ from interface 1", "new_bonds_angstrom": {"O210–H266": 0.98}, "broken_bonds_angstrom": {"C150–O210": 2.76}, "atoms_with_a_hole": [{"atom": "O210", "which": "bonded to the added H", "place": "1.3 Å into the amorphous SiO₂ from interface 1", "bonds_angstrom": {"H266": 0.981, "Si192": 1.613}, "bond_angles_degrees": [109], "iao_charge": -0.84, "O 1s shift, eV": {"HSE06": -1.81, "r²SCAN": -1.79, "PBEsol": -1.78}, "parts_of_PBEsol's_shift_eV": {"initial_state": -1.3, "final_state": -0.48}, "change_eV": {"HSE06": -1.18, "r²SCAN": -1.13, "PBEsol": -1.17}, "parts_of_PBEsol's_change_eV": {"initial_state": -1.76, "final_state": 0.59}, "size_check_eV": 0.01}, {"atom": "C150", "which": "1.9 Å from the defect's centre", "place": "1.2 Å into the 4H-SiC from interface 1", "bonds_angstrom": {"Si135": 1.785, "Si132": 1.802, "Si149": 1.81}, "bond_angles_degrees": [111, 112, 112], "iao_charge": -1.21, "C 1s shift, eV": {"HSE06": -2.06, "r²SCAN": -2.01, "PBEsol": -1.86}, "parts_of_PBEsol's_shift_eV": {"initial_state": -1.85, "final_state": -0.01}, "change_eV": {"HSE06": -3.55, "r²SCAN": -3.52, "PBEsol": -3.32}, "parts_of_PBEsol's_change_eV": {"initial_state": -3.03, "final_state": -0.29}, "size_check_eV": 0.0}], "near_atoms_angstrom": {"H266": [0.0, 0.0, 0.0], "O210": [-0.71, 0.08, 0.67], "C150": [0.3, -0.7, -1.77], "Si192": [-1.95, -0.86, 0.23], "O209": [0.11, 2.31, -0.06], "O231": [2.37, -0.23, 1.24], "Si132": [-1.2, -0.07, -2.55], "O225": [-1.49, -2.45, 0.34], "Si149": [0.3, -2.51, -1.72], "Si151": [0.27, 2.53, -1.69], "Si135": [1.77, -0.06, -2.55], "Si167": [-1.24, 2.75, 0.77], "C144": [-2.71, -0.73, -1.57], "H161": [1.75, -2.82, 0.21], "O261": [-2.89, -0.66, 1.5], "O254": [-2.54, 2.18, -0.07], "Si173": [3.37, 0.21, 0.04]}, "PBEsol's initial-state changes of the near atoms' lines, with no hole, eV": {"O210 1s": -1.76, "C150 1s": -3.03, "Si192 2p": -0.87, "O209 1s": -0.54, "O231 1s": -0.3, "Si132 2p": -0.65, "O225 1s": -0.65, "Si149 2p": -0.76, "Si151 2p": -0.55, "Si135 2p": -0.93, "Si167 2p": -0.4, "C144 1s": -0.38, "O261 1s": -1.04, "O254 1s": -0.43, "Si173 2p": -0.42}}], "agreement_of_the_functionals_on_the_changes": {"margin": 0.1, "all methods": {"on_each_atom's_sign": {"agree": 4, "disagree": 0}, "on_each_pair's_order": {"agree": 6, "disagree": 0}}, "r²SCAN against HSE06": {"on_each_atom's_sign": {"agree": 4, "disagree": 0}, "on_each_pair's_order": {"agree": 6, "disagree": 0}, "mean_difference": -0.005, "mean_absolute_difference_as_percent_of_the_mean_size": 2.0, "mean_absolute_difference_in_changes_between_atoms_as_percent_of_their_mean_size": 1.8}, "PBEsol against HSE06": {"on_each_atom's_sign": {"agree": 4, "disagree": 0}, "on_each_pair's_order": {"agree": 6, "disagree": 0}, "mean_difference": -0.0325, "mean_absolute_difference_as_percent_of_the_mean_size": 6.8, "mean_absolute_difference_in_changes_between_atoms_as_percent_of_their_mean_size": 6.8}}, "median minutes for one hole on 32 CPUs, with each functional starting from the last one's orbitals": {"PBEsol": 2.5, "r²SCAN": 2.7, "HSE06": 14.3}, "run_times": ["single points of the ground state in VASP, in PBEsol, then r²SCAN, then HSE06, 3 runs (265 to 266 atoms): 1,256 to 2,223 s each on 32 vCPUs (AMD EPYC).", "single points with a core hole in VASP, in PBEsol, then r²SCAN, then HSE06, 10 runs (265 to 266 atoms): 1,045 to 1,823 s each on 32 vCPUs (AMD EPYC, Intel Xeon)."]}